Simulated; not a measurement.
{"formula": "Ba2InSbSe5", "space_group": "Cmc2_1", "property": "electronic permittivity and Born charges", "method": {"name": "HSE06 perturbation theory, with the ions held, on the structure from r²SCAN+rVV10", "program": "dft", "known_error": "In our tests of HSE06 on 19 crystals without moments, the electronic permittivity was typically 2% from the measured one, and at worst 35% too low."}, "notes": ["Those differ slightly, which adds to the error of any difference between the runs, and can by itself fail a check.", "The indices and the reflectance, at normal incidence, hold well below the gap and above the vibrations, and the polarisability is by Clausius and Mossotti's relation. A single permittivity is a mean over directions, and the single index and the reflectance follow from the mean electronic permittivity. The principal indices are listed lowest first, and the birefringence is their spread.", "Tensors have x along a and y in the plane of a and b, and a Born tensor is that of the atom at its site's listed position, with a row for each direction of the field. An element's sites are numbered in the structure's order.", "The values leave out spin–orbit coupling.", "The remaining notes are on the crystal's structure and ground state.", "Without spin–orbit coupling, a narrow gap in r²SCAN+rVV10 of a compound of Sb, Te, Hg or Tl can be too wide as well as too narrow."], "caution": "Some of these results are doubtful; see the notes after them.", "values": {"electronic_permittivity": 7.46, "refractive_index": 2.73, "principal_refractive_indices": [2.588, 2.635, 2.954], "birefringence": 0.366, "reflectance_below_the_gap": 0.215, "electronic_polarisability_Å3_per_formula_unit": 43.9, "electronic_permittivity_tensor": [[8.73, 0, 0], [0, 6.7, 0], [0, 0, 6.94]], "born_charges_e": [{"site": "Ba1", "mean": 2.83, "tensor": [[2.44, 0, 0], [0, 3.01, 0.4], [0, 0.22, 3.03]]}, {"site": "Ba2", "mean": 2.88, "tensor": [[2.67, 0, 0], [0, 2.92, -0.54], [0, 0.11, 3.05]]}, {"site": "In", "mean": 2.76, "tensor": [[3.03, 0, 0], [0, 2.93, 0.29], [0, 0.58, 2.31]]}, {"site": "Sb", "mean": 4.51, "tensor": [[7.44, 0, 0], [0, 3.3, -0.27], [0, -0.07, 2.78]]}, {"site": "Se1", "mean": -2.29, "tensor": [[-2.7, 0, 0], [0, -2.52, -0.14], [0, -0.14, -1.64]]}, {"site": "Se2", "mean": -3.04, "tensor": [[-5.11, 0, 0], [0, -1.42, 0.07], [0, 0.25, -2.59]]}, {"site": "Se3", "mean": -3.11, "tensor": [[-4.05, 0, 0], [0, -2.49, -0.26], [0, -0.44, -2.79]]}, {"site": "Se4", "mean": -2.2, "tensor": [[-1.71, 0, 0], [0, -2.93, -0.08], [0, -0.1, -1.97]]}, {"site": "Se5", "mean": -2.34, "tensor": [[-2.02, 0, 0], [0, -2.82, 0.12], [0, 0.38, -2.17]]}]}, "structure": {"cell": {"a": 4.304, "b": 19.022, "c": 13.157}, "sites": [["Ba", "4a", 0, 0.1134, 0], ["Ba", "4a", 0, 0.1297, 0.3788], ["In", "4a", 0, 0.4393, 0.2418], ["Sb", "4a", 0, 0.218, 0.6658], ["Se", "4a", 0, 0.0439, 0.6306], ["Se", "4a", 0, 0.2836, 0.0252], ["Se", "4a", 0, 0.3104, 0.3213], ["Se", "4a", 0, 0.3545, 0.687], ["Se", "4a", 0, 0.4963, 0.9121]], "relaxed_in": "r²SCAN+rVV10", "starting_structure": "a measured one from the Crystallography Open Database"}, "ground_state": {"method": "r²SCAN+rVV10", "program": "dft", "energy_above_hull_meV_per_atom": 0, "magnetic_order": "none"}, "notes_on_the_results": {"notes": ["The field's first k-mesh was too coarse, so HSE06's response is from a finer one.", "Where the gap without exact exchange is narrow or closed, as it is here, HSE06's electronic permittivity can be far off.", "The structure's stability wasn't tested in HSE06. In r²SCAN+rVV10 a vibration at Γ is imaginary, at 34i cm⁻¹."]}, "run_times": {"this_property": ["HSE06 single point (18 atoms, 10 k-points): 40 s on 16 vCPUs (AMD EPYC).", "HSE06 DFPT permittivity and Born charges with their ground state (18 atoms, 10 k-points): 19 min on 32 vCPUs (AMD EPYC).", "r²SCAN DFPT permittivity and Born charges with their ground state (18 atoms, 10 k-points): 1.8 min on 16 vCPUs (AMD EPYC).", "r²SCAN DFPT permittivity and Born charges with their ground state (18 atoms, 40 k-points, further k-points of its own for the field's response): 2.2 min on 16 vCPUs (AMD EPYC).", "HSE06 DFPT permittivity and Born charges with their ground state (18 atoms, 60 k-points, further k-points of its own for the field's response): 6.6 min on 32 vCPUs (AMD EPYC).", "Together these used 15 vCPU-hours."]}}